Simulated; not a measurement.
{"material": "amorphous Ge₆Se₉₄", "family": "selector and phase-change alloys", "design": {"base": "Se", "second": "Ge", "second_percent": 6, "third": null, "third_percent": 0, "fourth": null, "fourth_percent": 0}, "nominal_atomic_percent": {"Ge": 6.0, "Se": 94.0}, "method": "One cell of this glass, which learned potentials quenched from the melt and DFT then relaxed. One cell's values scatter about the glass's. The melts were cooled under a load, which was chosen to bring six trial glasses near their measured densities. So fast a quench leaves more disorder than a real glass has, and the composition may really crystallise or unmix. The cells were relaxed in r²SCAN+rVV10 at one k-point, without spin, first by VASP and then more tightly by our DFT code, which moved this cell's atoms by up to 2.24 Å. The density, the neighbours, the spectrum and HSE06's levels are our DFT code's, of the cells as it left them. The moduli, the formation energy and any dielectric constant are VASP's, of the cells as VASP had left them. A cell counts as relaxed if no force is over 0.15 eV/Å. A learned potential proposes how the ions follow a strain or a field, and directions in which it slides are pinned. That can leave one cell's modulus a fifth too high. The moduli are Voigt's averages, an upper bound. Neighbours are counted within 0.4 Å of the sum of their covalent radii but not across four-membered rings, and their means are over the atoms. The mean bond length averages each kind of bond's median. The formation energy is from the elements' crystals and molecules, whose runs had their own cutoff and k-meshes, with no correction. The electrons' responses are plain r²SCAN's. The spectrum is our DFT code's, of independent electrons on a 2×2×2 mesh, with the empty bands raised by HSE06's shift. Tauc's line is fitted where α is 100,000 to 400,000 per cm. The index is at 1550 nm, from that spectrum alone. The index leaves out the defects' absorption, below the Tauc gap or under 0.25 eV in r²SCAN. From that cut up to the foot of the range of Tauc's fit, or to 0.2 eV above the cut if that is higher, ε₂ is capped by a curve of Tauc's form, (1 − cut/E)², which is scaled to meet the spectrum there, so that ε₂ falls to zero with no step. That shape is a choice. The cut, and the share of ε₂ that the cap keeps, are the whole glass's. A nearly gapless cell's index can be a fifth from the others'. In plain r²SCAN this cell's gap is 0.89 eV at Γ, but 0.83 eV on the spectrum's mesh, so a gap at Γ overstates its band gap.", "check_against_measurements": {"summary": "Against measurements on chalcogenide films and glasses, this method's mean error, and its root-mean-square error in a change, were: density 3% low and 4% (32 cases, and 1 with no value); Young's modulus 14% low and 20% (32 cases); index 7% high and 11% (18 cases); dielectric constant κ 4% high and 24% (8 cases, and 2 with no value); Tauc gap 22% low and 29% (27 cases). Over amorphous materials of all sorts, they were 1% high and 2% for 50 bond lengths, and 1% high and 13% for 53 coordination numbers. Between like materials the Tauc gap did no better than predicting no change. There were too few cases to judge dielectric constant κ. No formation energy or thermal conductivity was compared. The check didn't have the cap on the spectrum, or our DFT code's relaxation, spectra and levels, so the errors with those are untested.", "properties": {"density": {"bar": "met", "least_change_taken_as_resolved": "10%"}, "Young's modulus": {"bar": "missed, with an error in a change of 20%, against a bar of 13% and 44% for predicting no change", "least_change_taken_as_resolved": "22%"}, "refractive index": {"bar": "missed, with an error in a change of 11%, against a bar of 3.5% and 22% for predicting no change", "least_change_taken_as_resolved": "13%"}, "mean bond length": {"bar": "missed, with an error in a change of 2.7% among films, against a bar of 2% and 22% for predicting no change", "least_change_taken_as_resolved": "4%"}, "mean coordination number": {"bar": "missed, with an error in a change of 13% (15% among films), against a bar of 10% and 69% for predicting no change", "least_change_taken_as_resolved": "17%"}}, "failed": {"Tauc gap, between like materials": "an error in a change of 29%, against a bar of 9% and 24% for predicting no change"}}, "atoms_in_the_cell": {"Ge": 6, "Se": 94}, "density_g_per_cm3": 4.257, "youngs_modulus_gpa": null, "mean_coordination": 2.14, "mean_bond_length_angstrom": 2.362, "formation_energy_ev_per_atom": 0.051, "refractive_index": 2.677, "tauc_gap_ev": 1.308, "bulk_modulus_gpa": null, "shear_modulus_gpa": null, "hse06_gap_between_levels_at_gamma_ev": 1.435, "failures": ["It gave no response to a field. As VASP had left it, its gap in r²SCAN is under 0.25 eV, which is too narrow for a finite field."], "structure_from_the_learned_potential": {"cubic_cell_side_angstrom": 14.544, "positions_angstrom": {"Ge": [[7.512, 1.403, 8.825], [6.319, 11.974, 4.833], [2.06, 13.922, 5.904], [4.629, 1.601, 10.899], [8.992, 3.153, 5.897], [3.683, 7.907, 13.711]], "Se": [[13.161, 9.285, 11.65], [8.115, 10.236, 13.356], [6.343, 4.967, 4.494], [1.361, 7.443, 1.814], [10.907, 4.836, 2.085], [9.474, 2.0, 3.841], [12.552, 5.253, 12.718], [10.989, 3.28, 7.225], [13.933, 3.842, 11.52], [2.1, 6.167, 13.324], [0.453, 11.612, 7.848], [9.815, 11.5, 6.243], [7.001, 13.749, 3.375], [3.492, 8.954, 11.562], [8.038, 10.322, 5.227], [6.376, 10.401, 0.318], [10.557, 4.074, 13.08], [12.339, 13.228, 9.058], [12.485, 14.246, 4.653], [3.412, 12.436, 7.287], [9.621, 9.387, 2.286], [8.863, 13.905, 0.542], [0.849, 2.544, 4.115], [2.439, 5.944, 3.299], [10.983, 10.09, 11.406], [13.145, 3.062, 3.797], [7.114, 10.022, 11.124], [9.73, 5.208, 9.986], [7.607, 3.083, 10.522], [3.796, 2.051, 7.195], [4.967, 10.785, 11.375], [4.865, 9.27, 7.565], [6.428, 6.638, 9.408], [3.613, 5.169, 11.815], [4.735, 10.721, 3.527], [0.741, 9.587, 6.591], [0.754, 2.774, 13.192], [7.725, 4.266, 1.179], [11.951, 5.126, 6.121], [2.816, 9.118, 1.055], [5.832, 12.673, 14.461], [11.568, 6.574, 9.467], [3.576, 13.519, 2.895], [1.562, 10.848, 9.832], [12.909, 8.334, 1.121], [1.386, 4.829, 6.643], [1.608, 2.598, 1.89], [9.533, 0.494, 8.038], [3.373, 4.166, 2.117], [6.351, 5.812, 2.272], [0.29, 0.735, 6.87], [14.16, 8.09, 7.944], [11.605, 13.887, 2.526], [10.375, 7.817, 3.784], [12.408, 8.809, 4.645], [13.074, 10.004, 2.735], [8.471, 5.428, 5.363], [2.368, 1.331, 10.155], [6.894, 2.282, 6.698], [7.164, 1.01, 14.218], [13.52, 12.209, 5.133], [1.296, 7.251, 9.399], [6.977, 8.376, 7.865], [4.678, 1.937, 13.19], [11.005, 7.003, 7.218], [13.15, 5.167, 2.619], [6.587, 2.182, 1.56], [13.771, 14.174, 1.47], [5.285, 4.602, 13.334], [1.187, 0.772, 12.129], [5.621, 13.079, 6.859], [0.92, 4.988, 8.925], [10.022, 9.536, 9.32], [10.716, 8.757, 0.264], [11.819, 0.253, 12.927], [13.352, 13.286, 13.936], [10.881, 0.23, 10.009], [14.377, 14.433, 9.006], [3.665, 4.303, 6.622], [9.812, 13.546, 13.015], [5.429, 3.594, 9.824], [5.87, 7.033, 13.9], [2.768, 14.142, 0.813], [5.979, 14.431, 9.849], [3.582, 0.986, 5.025], [1.195, 12.703, 4.066], [9.076, 14.332, 4.449], [0.061, 11.137, 11.571], [3.982, 7.936, 5.838], [8.126, 6.646, 10.973], [5.437, 8.524, 4.114], [3.544, 12.421, 13.933], [11.01, 3.015, 0.58], [9.245, 11.624, 8.491]]}}, "structure_relaxed_by_dft": {"cubic_cell_side_angstrom": 14.526, "positions_angstrom": {"Ge": [[7.518, 1.357, 9.217], [6.449, 11.682, 5.005], [2.01, 13.432, 5.629], [4.515, 1.736, 10.942], [8.778, 2.937, 6.104], [3.569, 8.405, 13.528]], "Se": [[13.305, 8.795, 11.337], [7.831, 10.01, 12.624], [6.082, 4.569, 4.607], [0.803, 8.975, 1.028], [10.999, 4.643, 2.339], [9.225, 1.877, 4.005], [12.592, 5.525, 12.808], [10.861, 3.081, 7.302], [14.058, 4.218, 11.575], [1.877, 6.737, 13.32], [0.258, 11.332, 7.6], [9.95, 11.067, 6.281], [7.55, 13.125, 3.437], [3.825, 8.934, 11.196], [8.024, 9.916, 5.534], [6.375, 10.455, 14.388], [10.629, 4.287, 13.15], [12.406, 13.068, 9.218], [12.867, 14.433, 5.502], [3.338, 12.099, 7.169], [8.77, 8.827, 2.486], [10.214, 14.264, 0.541], [1.609, 3.021, 3.302], [1.28, 7.828, 3.045], [11.169, 9.779, 11.519], [13.781, 3.019, 3.198], [6.77, 11.016, 10.687], [9.858, 5.133, 9.975], [7.438, 3.325, 10.559], [3.474, 1.505, 7.141], [4.536, 11.172, 11.21], [5.068, 9.119, 7.776], [6.589, 6.827, 10.017], [3.426, 5.633, 11.879], [4.865, 10.495, 3.638], [0.594, 9.44, 6.165], [0.907, 3.102, 13.195], [7.934, 4.089, 1.378], [11.746, 4.847, 6.006], [2.736, 10.15, 0.412], [6.372, 12.888, 14.319], [11.676, 6.4, 9.283], [3.344, 13.024, 2.776], [1.577, 10.423, 9.424], [11.79, 8.718, 0.404], [1.27, 4.363, 6.361], [2.262, 4.412, 1.522], [9.583, 0.402, 8.592], [3.035, 6.352, 2.609], [6.317, 5.423, 2.43], [0.283, 0.541, 6.707], [14.141, 7.804, 7.434], [11.824, 0.004, 2.245], [9.976, 7.473, 3.981], [12.1, 8.696, 4.08], [11.816, 10.123, 2.254], [7.987, 5.181, 5.843], [2.272, 1.285, 10.301], [6.936, 1.657, 6.946], [6.742, 1.446, 13.671], [13.186, 12.166, 5.084], [1.374, 7.044, 8.889], [7.154, 8.137, 8.077], [4.548, 2.272, 13.294], [10.9, 6.785, 7.071], [13.224, 5.302, 2.724], [7.043, 1.89, 1.389], [13.818, 0.44, 1.079], [5.094, 5.149, 13.464], [1.074, 0.966, 12.329], [5.546, 12.845, 6.93], [0.765, 4.799, 8.613], [9.729, 9.445, 9.671], [9.433, 7.962, 0.439], [12.724, 12.44, 13.167], [14.322, 12.774, 0.32], [11.014, 14.478, 10.46], [14.43, 14.181, 9.047], [3.516, 3.772, 6.612], [10.693, 12.09, 14.328], [5.252, 3.7, 9.796], [5.618, 7.431, 14.245], [3.373, 0.084, 1.053], [5.97, 14.46, 10.354], [3.563, 0.502, 4.872], [0.893, 12.44, 3.777], [9.309, 14.14, 4.675], [0.246, 10.638, 11.301], [4.062, 7.775, 6.131], [8.543, 6.727, 11.219], [5.447, 8.282, 4.304], [4.115, 13.263, 13.791], [11.164, 3.09, 0.578], [9.448, 11.515, 8.527]]}}, "structure_as_vasp_had_left_it": {"cubic_cell_side_angstrom": 14.569, "positions_angstrom": {"Ge": [[7.609, 1.416, 8.864], [6.353, 11.966, 4.862], [2.041, 13.917, 5.943], [4.757, 1.545, 10.976], [8.982, 3.181, 5.912], [3.52, 7.863, 13.697]], "Se": [[13.181, 9.2, 11.447], [7.942, 9.893, 12.914], [6.272, 4.902, 4.457], [1.29, 7.642, 1.827], [10.872, 4.864, 2.167], [9.497, 1.982, 3.875], [12.838, 5.012, 12.61], [10.983, 3.394, 7.23], [13.924, 3.309, 11.494], [2.021, 6.022, 13.478], [0.372, 11.703, 7.8], [9.871, 11.432, 6.338], [7.046, 13.702, 3.365], [3.303, 8.829, 11.522], [8.056, 10.289, 5.332], [6.415, 10.188, 0.044], [10.718, 4.114, 13.13], [12.4, 13.256, 9.077], [12.485, 14.459, 4.722], [3.442, 12.446, 7.284], [9.346, 9.325, 2.524], [9.016, 13.979, 0.621], [0.89, 2.645, 4.087], [2.413, 6.164, 3.282], [11.021, 10.082, 11.574], [13.219, 3.232, 3.811], [6.7, 10.367, 10.846], [9.859, 5.24, 10.017], [7.679, 3.142, 10.52], [3.809, 1.979, 7.223], [4.563, 10.823, 11.512], [5.038, 9.245, 7.581], [6.557, 6.667, 9.532], [3.5, 5.106, 11.869], [4.805, 10.72, 3.504], [0.773, 9.715, 6.517], [0.734, 2.382, 13.245], [7.787, 4.193, 1.164], [11.873, 5.296, 6.146], [2.786, 9.234, 0.949], [6.19, 12.589, 14.497], [11.667, 6.618, 9.487], [3.512, 13.554, 2.939], [1.492, 10.997, 9.801], [12.52, 8.376, 0.885], [1.33, 4.679, 6.711], [1.655, 2.806, 1.847], [9.636, 0.524, 8.055], [3.41, 4.365, 2.172], [6.393, 5.749, 2.226], [0.331, 0.799, 6.906], [14.177, 8.183, 7.788], [11.774, 14.375, 2.478], [10.343, 7.807, 3.996], [12.429, 8.91, 4.492], [12.789, 10.065, 2.459], [8.341, 5.438, 5.422], [2.526, 1.177, 10.188], [6.935, 2.216, 6.727], [7.148, 0.901, 14.201], [13.412, 12.361, 5.008], [1.323, 7.373, 9.242], [7.123, 8.235, 7.803], [4.737, 1.93, 13.279], [10.937, 7.16, 7.301], [13.104, 5.355, 2.662], [6.691, 2.087, 1.562], [13.922, 0.123, 1.454], [5.324, 4.684, 13.287], [1.389, 0.453, 12.153], [5.66, 13.074, 6.892], [0.891, 5.087, 8.975], [9.673, 9.647, 9.667], [10.148, 8.522, 0.44], [12.002, 0.007, 12.952], [13.646, 13.346, 14.166], [10.886, 0.139, 10.064], [14.398, 14.539, 9.047], [3.636, 4.252, 6.727], [10.047, 13.294, 13.243], [5.454, 3.58, 9.899], [5.758, 7.063, 13.904], [3.175, 14.404, 0.838], [6.162, 14.429, 9.969], [3.594, 0.952, 5.028], [1.126, 12.675, 4.088], [9.097, 14.327, 4.474], [14.527, 11.128, 11.525], [4.078, 7.959, 5.854], [8.285, 6.71, 11.063], [5.508, 8.528, 4.083], [3.874, 12.682, 13.921], [11.046, 3.063, 0.63], [9.23, 11.707, 8.561]]}}, "notes_on_the_results": {"why_null": "Values of youngs_modulus_gpa, bulk_modulus_gpa and shear_modulus_gpa that aren't known to be sound are left out."}, "run_times": ["melt and quench on a learned NEP in LAMMPS, and an anneal on PET-MAD-S 1.6, 6 runs (100 atoms): 904 to 954 s each on 4 vCPUs (AMD EPYC).", "r²SCAN+rVV10 relaxation in our DFT code, 6 runs (100 atoms): 99 to 863 s each on 8 vCPUs (AMD EPYC, Intel Xeon).", "r²SCAN optical spectrum and HSE06 levels in our DFT code, 6 runs (100 atoms): 115 to 232 s each on 16 vCPUs (AMD EPYC, Intel Xeon)."]}